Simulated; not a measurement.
{"series": "H that leaves one passivated site, to end in a nearby bond (at H187, a dangling bond on C, backed by three Si) in a stack of SiO₂ on the polar faces of 4H-SiC (model 3), by the charge", "what_changes": "the charge", "about": "These values are gathered from the members' own records, and the series may have further members that aren't given here. A pair of members is compared in the methods that have both. The methods disagree on it if two put it in opposite orders, each by more than any stated margin, and it's otherwise too close to tell if one is within that margin. Signs are counted likewise. A percentage is null where the mean size is within the margin. Agreement between methods doesn't show that they're right.", "quantities": [{"quantity": "the barrier from the start, in eV", "methods_and_checks": [{"for": ["no added charge"], "about": "Plane-wave PAW DFT, with waves that fade out about a cutoff of 510 eV and end at 561, the one k-point (¼, ¼, ¼) and 0.01 eV of Gaussian smearing. A learned potential proposed each route, and r²SCAN and HSE06 each relaxed its ends and its elastic band, unless a member's note says otherwise. The other hybrids are single points on HSE06's path, and the other functionals on r²SCAN's. Each member has its own lowest route, so the partner atoms can differ, as well as what the series changes. A route has a start and an end. Each is this route's own local minimum, with the reactants or the products side by side, and their lowest form can lie well under it. Against 10 measured activation energies of H₂'s reaction with dangling bonds and of the H's loss, with zero-point terms, HSE06 was 0.35 eV off on average (16% of their size). That missed our marks, but beat predicting no change between like cases. The others' mean misses were: HISS 0.36 eV (17%), r²SCAN 0.39 eV (18%). At the Si and Ge of a channel, its barriers counted from H₂ in the gas were on average 0.33 eV too low (21%), and its energies to free an H atom 0.48 eV too high (18%). Some of the measured barriers count from H₂ dissolved in the oxide, which could move that first error by 0.1 eV (6%) either way. Those are all in Si, SiGe, SiC or SiO₂, and no other material's, passivant's or step's energy was checked."}, {"for": ["+1"], "about": "Plane-wave PAW DFT, with waves that fade out about a cutoff of 510 eV and end at 561, the one k-point (¼, ¼, ¼) and 0.01 eV of Gaussian smearing. A learned potential proposed each route, and r²SCAN and HSE06 each relaxed its ends and its elastic band, unless a member's note says otherwise. The other hybrids are single points on HSE06's path, and the other functionals on r²SCAN's. Each member has its own lowest route, so the partner atoms can differ, as well as what the series changes. A route has a start and an end. Each is this route's own local minimum, with the reactants or the products side by side, and their lowest form can lie well under it. Against 10 measured activation energies of H₂'s reaction with dangling bonds and of the H's loss, with zero-point terms, HSE06 was 0.35 eV off on average (16% of their size). That missed our marks, but beat predicting no change between like cases. The others' mean misses were: HISS 0.36 eV (17%), r²SCAN 0.39 eV (18%). At the Si and Ge of a channel, its barriers counted from H₂ in the gas were on average 0.33 eV too low (21%), and its energies to free an H atom 0.48 eV too high (18%). Some of the measured barriers count from H₂ dissolved in the oxide, which could move that first error by 0.1 eV (6%) either way. Those are all in Si, SiGe, SiC or SiO₂, and no other material's, passivant's or step's energy was checked. For SiO₂ on the polar faces of 4H-SiC (model 3), the HSE06 barrier for holes from 4H-SiC into amorphous SiO₂, at its (0001) face, is 0.30 eV (11%) under the median of 4 laboratories' measurements, which span 1.1 eV. For SiO₂ on the polar faces of 4H-SiC (model 3), the HSE06 barrier for electrons from the valence edge of 4H-SiC into amorphous SiO₂, at its (0001) face, is 1.05 eV (18%) under one laboratory's measurement."}], "members": [{"member": "no added charge", "note": "It breaks C13–H281 and C14–Si25. It forms C14–H281. In HSE06 and r²SCAN H281 ends on C14 alone, and not midway in a bond.", "HSE06": 3.72, "HISS": 3.99, "r²SCAN": 3.63, "RPBE": 3.5}, {"member": "+1", "note": "It breaks C3–Si18 and C13–H281. It forms C3–H281. In HSE06 and r²SCAN H281 ends on C3 alone, and not midway in a bond. In r²SCAN another route's end, with the products placed otherwise, lies 0.27 eV under this one's, so the barrier from there is that much higher.", "HSE06": 3.17, "HISS": 3.12}], "agreement": {"margin": 0.05, "all methods": {"on_each_member's_sign": {"agree": 2, "disagree": 0}, "on_each_pair's_order": {"agree": 1, "disagree": 0}}, "HISS against HSE06": {"on_each_member's_sign": {"agree": 2, "disagree": 0}, "on_each_pair's_order": {"agree": 1, "disagree": 0}, "mean_difference": 0.11, "mean_absolute_difference_as_percent_of_the_mean_size": 4.6, "mean_absolute_difference_in_changes_between_members_as_percent_of_their_mean_size": 58.2}}}, {"quantity": "the reverse barrier, in eV", "methods_and_checks": [{"for": ["no added charge"], "about": "Plane-wave PAW DFT, with waves that fade out about a cutoff of 510 eV and end at 561, the one k-point (¼, ¼, ¼) and 0.01 eV of Gaussian smearing. A learned potential proposed each route, and r²SCAN and HSE06 each relaxed its ends and its elastic band, unless a member's note says otherwise. The other hybrids are single points on HSE06's path, and the other functionals on r²SCAN's. Each member has its own lowest route, so the partner atoms can differ, as well as what the series changes. A route has a start and an end. Each is this route's own local minimum, with the reactants or the products side by side, and their lowest form can lie well under it. Against 10 measured activation energies of H₂'s reaction with dangling bonds and of the H's loss, with zero-point terms, HSE06 was 0.35 eV off on average (16% of their size). That missed our marks, but beat predicting no change between like cases. The others' mean misses were: HISS 0.36 eV (17%), r²SCAN 0.39 eV (18%). At the Si and Ge of a channel, its barriers counted from H₂ in the gas were on average 0.33 eV too low (21%), and its energies to free an H atom 0.48 eV too high (18%). Some of the measured barriers count from H₂ dissolved in the oxide, which could move that first error by 0.1 eV (6%) either way. Those are all in Si, SiGe, SiC or SiO₂, and no other material's, passivant's or step's energy was checked."}, {"for": ["+1"], "about": "Plane-wave PAW DFT, with waves that fade out about a cutoff of 510 eV and end at 561, the one k-point (¼, ¼, ¼) and 0.01 eV of Gaussian smearing. A learned potential proposed each route, and r²SCAN and HSE06 each relaxed its ends and its elastic band, unless a member's note says otherwise. The other hybrids are single points on HSE06's path, and the other functionals on r²SCAN's. Each member has its own lowest route, so the partner atoms can differ, as well as what the series changes. A route has a start and an end. Each is this route's own local minimum, with the reactants or the products side by side, and their lowest form can lie well under it. Against 10 measured activation energies of H₂'s reaction with dangling bonds and of the H's loss, with zero-point terms, HSE06 was 0.35 eV off on average (16% of their size). That missed our marks, but beat predicting no change between like cases. The others' mean misses were: HISS 0.36 eV (17%), r²SCAN 0.39 eV (18%). At the Si and Ge of a channel, its barriers counted from H₂ in the gas were on average 0.33 eV too low (21%), and its energies to free an H atom 0.48 eV too high (18%). Some of the measured barriers count from H₂ dissolved in the oxide, which could move that first error by 0.1 eV (6%) either way. Those are all in Si, SiGe, SiC or SiO₂, and no other material's, passivant's or step's energy was checked. For SiO₂ on the polar faces of 4H-SiC (model 3), the HSE06 barrier for holes from 4H-SiC into amorphous SiO₂, at its (0001) face, is 0.30 eV (11%) under the median of 4 laboratories' measurements, which span 1.1 eV. For SiO₂ on the polar faces of 4H-SiC (model 3), the HSE06 barrier for electrons from the valence edge of 4H-SiC into amorphous SiO₂, at its (0001) face, is 1.05 eV (18%) under one laboratory's measurement."}], "members": [{"member": "no added charge", "note": "It breaks C13–H281 and C14–Si25. It forms C14–H281. In HSE06 and r²SCAN H281 ends on C14 alone, and not midway in a bond.", "HSE06": 0.33, "HISS": 0.45, "r²SCAN": 0.3, "RPBE": 0.23}, {"member": "+1", "note": "It breaks C3–Si18 and C13–H281. It forms C3–H281. In HSE06 and r²SCAN H281 ends on C3 alone, and not midway in a bond. In r²SCAN another route's end, with the products placed otherwise, lies 0.27 eV under this one's, so the barrier from there is that much higher.", "HSE06": 0.78, "HISS": 0.93, "r²SCAN": 0.74}], "agreement": {"margin": 0.05, "all methods": {"on_each_member's_sign": {"agree": 2, "disagree": 0}, "on_each_pair's_order": {"agree": 1, "disagree": 0}}, "HISS against HSE06": {"on_each_member's_sign": {"agree": 2, "disagree": 0}, "on_each_pair's_order": {"agree": 1, "disagree": 0}, "mean_difference": 0.135, "mean_absolute_difference_as_percent_of_the_mean_size": 24.3, "mean_absolute_difference_in_changes_between_members_as_percent_of_their_mean_size": 6.7}, "r²SCAN against HSE06": {"on_each_member's_sign": {"agree": 2, "disagree": 0}, "on_each_pair's_order": {"agree": 1, "disagree": 0}, "mean_difference": -0.035, "mean_absolute_difference_as_percent_of_the_mean_size": 6.3, "mean_absolute_difference_in_changes_between_members_as_percent_of_their_mean_size": 2.2}}}, {"quantity": "the reaction energy, in eV", "methods_and_checks": [{"for": ["no added charge"], "about": "Plane-wave PAW DFT, with waves that fade out about a cutoff of 510 eV and end at 561, the one k-point (¼, ¼, ¼) and 0.01 eV of Gaussian smearing. A learned potential proposed each route, and r²SCAN and HSE06 each relaxed its ends and its elastic band, unless a member's note says otherwise. The other hybrids are single points on HSE06's path, and the other functionals on r²SCAN's. Each member has its own lowest route, so the partner atoms can differ, as well as what the series changes. A route has a start and an end. Each is this route's own local minimum, with the reactants or the products side by side, and their lowest form can lie well under it. Against 10 measured activation energies of H₂'s reaction with dangling bonds and of the H's loss, with zero-point terms, HSE06 was 0.35 eV off on average (16% of their size). That missed our marks, but beat predicting no change between like cases. The others' mean misses were: HISS 0.36 eV (17%), r²SCAN 0.39 eV (18%). At the Si and Ge of a channel, its barriers counted from H₂ in the gas were on average 0.33 eV too low (21%), and its energies to free an H atom 0.48 eV too high (18%). Some of the measured barriers count from H₂ dissolved in the oxide, which could move that first error by 0.1 eV (6%) either way. Those are all in Si, SiGe, SiC or SiO₂, and no other material's, passivant's or step's energy was checked."}, {"for": ["+1"], "about": "Plane-wave PAW DFT, with waves that fade out about a cutoff of 510 eV and end at 561, the one k-point (¼, ¼, ¼) and 0.01 eV of Gaussian smearing. A learned potential proposed each route, and r²SCAN and HSE06 each relaxed its ends and its elastic band, unless a member's note says otherwise. The other hybrids are single points on HSE06's path, and the other functionals on r²SCAN's. Each member has its own lowest route, so the partner atoms can differ, as well as what the series changes. A route has a start and an end. Each is this route's own local minimum, with the reactants or the products side by side, and their lowest form can lie well under it. Against 10 measured activation energies of H₂'s reaction with dangling bonds and of the H's loss, with zero-point terms, HSE06 was 0.35 eV off on average (16% of their size). That missed our marks, but beat predicting no change between like cases. The others' mean misses were: HISS 0.36 eV (17%), r²SCAN 0.39 eV (18%). At the Si and Ge of a channel, its barriers counted from H₂ in the gas were on average 0.33 eV too low (21%), and its energies to free an H atom 0.48 eV too high (18%). Some of the measured barriers count from H₂ dissolved in the oxide, which could move that first error by 0.1 eV (6%) either way. Those are all in Si, SiGe, SiC or SiO₂, and no other material's, passivant's or step's energy was checked. For SiO₂ on the polar faces of 4H-SiC (model 3), the HSE06 barrier for holes from 4H-SiC into amorphous SiO₂, at its (0001) face, is 0.30 eV (11%) under the median of 4 laboratories' measurements, which span 1.1 eV. For SiO₂ on the polar faces of 4H-SiC (model 3), the HSE06 barrier for electrons from the valence edge of 4H-SiC into amorphous SiO₂, at its (0001) face, is 1.05 eV (18%) under one laboratory's measurement."}], "members": [{"member": "no added charge", "note": "It breaks C13–H281 and C14–Si25. It forms C14–H281. In HSE06 and r²SCAN H281 ends on C14 alone, and not midway in a bond.", "HSE06": 3.39, "HISS": 3.54, "r²SCAN": 3.33, "RPBE": 3.27}, {"member": "+1", "note": "It breaks C3–Si18 and C13–H281. It forms C3–H281. In HSE06 and r²SCAN H281 ends on C3 alone, and not midway in a bond. In r²SCAN another route's end, with the products placed otherwise, lies 0.27 eV under this one's, so the barrier from there is that much higher.", "HSE06": 2.39, "HISS": 2.19}], "agreement": {"margin": 0.05, "all methods": {"on_each_member's_sign": {"agree": 2, "disagree": 0}, "on_each_pair's_order": {"agree": 1, "disagree": 0}}, "HISS against HSE06": {"on_each_member's_sign": {"agree": 2, "disagree": 0}, "on_each_pair's_order": {"agree": 1, "disagree": 0}, "mean_difference": -0.025, "mean_absolute_difference_as_percent_of_the_mean_size": 6.1, "mean_absolute_difference_in_changes_between_members_as_percent_of_their_mean_size": 35.0}}}, {"quantity": "the top's height over the separated reactants, with the site neutral, any molecule in the gas and any carrier at the band edge of 4H-SiC, in eV", "methods_and_checks": [{"for": ["no added charge"], "about": "Plane-wave PAW DFT, with waves that fade out about a cutoff of 510 eV and end at 561, the one k-point (¼, ¼, ¼) and 0.01 eV of Gaussian smearing. A learned potential proposed each route, and r²SCAN and HSE06 each relaxed its ends and its elastic band, unless a member's note says otherwise. The other hybrids are single points on HSE06's path, and the other functionals on r²SCAN's. Each member has its own lowest route, so the partner atoms can differ, as well as what the series changes. A route has a start and an end. Each is this route's own local minimum, with the reactants or the products side by side, and their lowest form can lie well under it. Against 10 measured activation energies of H₂'s reaction with dangling bonds and of the H's loss, with zero-point terms, HSE06 was 0.35 eV off on average (16% of their size). That missed our marks, but beat predicting no change between like cases. The others' mean misses were: HISS 0.36 eV (17%), r²SCAN 0.39 eV (18%). At the Si and Ge of a channel, its barriers counted from H₂ in the gas were on average 0.33 eV too low (21%), and its energies to free an H atom 0.48 eV too high (18%). Some of the measured barriers count from H₂ dissolved in the oxide, which could move that first error by 0.1 eV (6%) either way. Those are all in Si, SiGe, SiC or SiO₂, and no other material's, passivant's or step's energy was checked."}, {"for": ["+1"], "about": "Plane-wave PAW DFT, with waves that fade out about a cutoff of 510 eV and end at 561, the one k-point (¼, ¼, ¼) and 0.01 eV of Gaussian smearing. A learned potential proposed each route, and r²SCAN and HSE06 each relaxed its ends and its elastic band, unless a member's note says otherwise. The other hybrids are single points on HSE06's path, and the other functionals on r²SCAN's. Each member has its own lowest route, so the partner atoms can differ, as well as what the series changes. A route has a start and an end. Each is this route's own local minimum, with the reactants or the products side by side, and their lowest form can lie well under it. Against 10 measured activation energies of H₂'s reaction with dangling bonds and of the H's loss, with zero-point terms, HSE06 was 0.35 eV off on average (16% of their size). That missed our marks, but beat predicting no change between like cases. The others' mean misses were: HISS 0.36 eV (17%), r²SCAN 0.39 eV (18%). At the Si and Ge of a channel, its barriers counted from H₂ in the gas were on average 0.33 eV too low (21%), and its energies to free an H atom 0.48 eV too high (18%). Some of the measured barriers count from H₂ dissolved in the oxide, which could move that first error by 0.1 eV (6%) either way. Those are all in Si, SiGe, SiC or SiO₂, and no other material's, passivant's or step's energy was checked. For SiO₂ on the polar faces of 4H-SiC (model 3), the HSE06 barrier for holes from 4H-SiC into amorphous SiO₂, at its (0001) face, is 0.30 eV (11%) under the median of 4 laboratories' measurements, which span 1.1 eV. For SiO₂ on the polar faces of 4H-SiC (model 3), the HSE06 barrier for electrons from the valence edge of 4H-SiC into amorphous SiO₂, at its (0001) face, is 1.05 eV (18%) under one laboratory's measurement."}], "members": [{"member": "no added charge", "note": "It breaks C13–H281 and C14–Si25. It forms C14–H281. In HSE06 and r²SCAN H281 ends on C14 alone, and not midway in a bond.", "HSE06": 3.72, "HISS": 3.99, "r²SCAN": 3.63, "RPBE": 3.5}, {"member": "+1", "note": "It breaks C3–Si18 and C13–H281. It forms C3–H281. In HSE06 and r²SCAN H281 ends on C3 alone, and not midway in a bond. In r²SCAN another route's end, with the products placed otherwise, lies 0.27 eV under this one's, so the barrier from there is that much higher.", "HSE06": 3.23, "HISS": 3.17, "r²SCAN": 3.49}], "agreement": {"margin": 0.05, "all methods": {"on_each_member's_sign": {"agree": 2, "disagree": 0}, "on_each_pair's_order": {"agree": 1, "disagree": 0}}, "HISS against HSE06": {"on_each_member's_sign": {"agree": 2, "disagree": 0}, "on_each_pair's_order": {"agree": 1, "disagree": 0}, "mean_difference": 0.105, "mean_absolute_difference_as_percent_of_the_mean_size": 4.7, "mean_absolute_difference_in_changes_between_members_as_percent_of_their_mean_size": 67.3}, "r²SCAN against HSE06": {"on_each_member's_sign": {"agree": 2, "disagree": 0}, "on_each_pair's_order": {"agree": 1, "disagree": 0}, "mean_difference": 0.085, "mean_absolute_difference_as_percent_of_the_mean_size": 5.0, "mean_absolute_difference_in_changes_between_members_as_percent_of_their_mean_size": 71.4}}}]}